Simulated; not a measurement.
{"formula": "C10H14O4", "space_group": "C2", "property": "Bader charges", "method": {"name": "r²SCAN+rVV10, with Bader's analysis of the density", "program": "our DFT code", "known_error": "In our tests on over 100 crystals, our DFT code's and VASP's mean charges of an element differed by 0.01 e in the median, and by about 0.3 e at most, in perchlorates, where our DFT code's match a calculation with all the electrons."}, "notes": ["Sites are numbered by element in the order of the structure's list, and are given only where an element's atoms differ by 0.05 e or more.", "A Bader charge is not an oxidation state: in a salt it's usually smaller, and in an alloy it also counts how the atoms share the space.", "Our own script averages the atoms' charges, and gives any maximum of the density on a bond between two like atoms of a non-metal or metalloid to those atoms.", "The remaining notes are on the crystal's structure and ground state.", "In a crystal of molecules, the gap in r²SCAN+rVV10 was typically 35 to 45% narrower than by G₀W₀ in our tests."], "values": {"mean_charges_e": {"C": 0.39, "H": 0.04, "O": -1.12}, "charges_of_unlike_sites_e": {"C1": 0.02, "C2": 0.01, "C3": 0.97, "C4": 0.99, "C5": 0.0, "C6": 0.01, "C7": 0.01, "C8": 0.45, "C9": 0.44, "C10": 0.97, "H1": 0.04, "H2": 0.06, "H3": 0.07, "H4": 0.04, "H5": 0.03, "H6": 0.0, "H7": 0.01, "H8": 0.03, "H9": 0.05, "H10": 0.06, "H11": 0.06, "H12": 0.08, "H13": 0.06, "H14": 0.02}, "mean_basin_volumes_Å3": {"C": 7.2, "H": 6.3, "O": 13.8}}, "structure": {"cell": {"a": 10.268, "b": 5.731, "c": 14.888, "beta": 93.41}, "sites": [["C", "4c", -0.0017, 0, 0.2449], ["C", "4c", 0.0061, 0.0003, 0.6518], ["C", "4c", 0.0114, 0.7425, 0.3761], ["C", "4c", 0.0306, 0.7461, 0.7792], ["C", "4c", 0.0877, 0.2025, 0.9021], ["C", "4c", 0.1115, 0.136, 0.8043], ["C", "4c", 0.1106, 0.1206, 0.3973], ["C", "4c", 0.1646, 0.0198, 0.9574], ["C", "4c", 0.2096, 0.9241, 0.4056], ["C", "4c", 0.2245, 0.9576, 0.8147], ["H", "4c", 0.0157, 0.2069, 0.0853], ["H", "4c", 0.0159, 0.6765, 0.1621], ["H", "4c", 0.0618, 0.672, 0.5814], ["H", "4c", 0.0948, 0.0521, 0.2249], ["H", "4c", 0.0996, 0.0677, 0.6318], ["H", "4c", 0.0861, 0.1773, 0.4643], ["H", "4c", 0.1079, 0.8596, 0.9665], ["H", "4c", 0.1279, 0.3753, 0.9172], ["H", "4c", 0.1383, 0.289, 0.7663], ["H", "4c", 0.1445, 0.2722, 0.3612], ["H", "4c", 0.2026, 0.0818, 0.0229], ["H", "4c", 0.1936, 0.483, 0.2275], ["H", "4c", 0.2182, 0.4446, 0.5385], ["H", "4c", 0.2412, 0.4011, 0.6573], ["O", "4c", 0.0101, 0.6081, 0.2946], ["O", "4c", 0.1329, 0.7208, 0.4238], ["O", "4c", 0.1696, 0.7331, 0.794], ["O", "4c", 0.2262, 0.4686, 0.0954]], "relaxed_in": "r²SCAN+rVV10", "starting_structure": "a measured one from the Crystallography Open Database"}, "ground_state": {"method": "r²SCAN+rVV10", "program": "our DFT code", "energy_above_hull_meV_per_atom": 200, "magnetic_order": "none"}, "notes_on_the_results": {"notes": ["The remaining notes are on the crystal's structure and ground state.", "Its volume ends 7% smaller than in the measured structure from which it began. The calculation leaves out thermal and zero-point expansion.", "Another structure of this formula, in space group Pbcn, made of separate C₁₀H₁₄O₄ molecules whose atoms are bonded differently, lies 41 meV per atom below the crystal."]}, "run_times": {"this_property": ["Our DFT code, r²SCAN+rVV10 single point with Bader charges (56 atoms, 98 k-points): 35 s on 16 vCPUs (AMD EPYC)."]}}